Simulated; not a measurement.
{"formula": "Mg3Si2O5(OH)4", "space_group": "P31m", "property": "orbital make-up of the electronic states", "method": {"name": "r²SCAN+rVV10, with Löwdin's projections of the states", "program": "our DFT code", "known_error": "In our tests on 61 crystals, our DFT code and VASP agreed within 0.05 eV on a centre and 1 point on a share nine times in ten, but another choice of orbitals often changes a share by 10 to 60% of itself, and typically moves a centre by 0.1 eV, or by 0.3 for an early metal's d and 0.7 for a metal's p."}, "notes": ["Our DFT code projects the states on free atoms' orbitals, made orthogonal by Löwdin's method, and our own script averages over energy, so counts and shares are approximate.", "A shell's centre is the mean energy of the middle 80% of its filled states, over all its element's atoms, and its marks are the means around their 10% and 90% points. Its count includes its share of the bonds, so a formally empty shell has one too.", "What a shell has below the lowest energy that is counted, as in the 2s bands of N, O and F, is left out, so its count can be short.", "Energies are from the valence-band top, and states are counted down to −12 eV. A shell may have gaps between its marks, so its centre is a mean and needn't be a level. Weight in a distant band can pull a mark far out, and the centre too.", "The shares of the highest filled and the lowest empty state are means over any states that are degenerate with them. Those within 0.3 eV can differ, since a flatter band nearby can outweigh that state.", "The remaining notes are on the crystal's structure and ground state.", "The gap in r²SCAN+rVV10 is typically 20 to 30% too narrow, by our tests."], "caution": "Some of these results are doubtful; see the notes after them.", "structure": {"cell": {"a": 5.302, "c": 7.216}, "sites": [["Mg", "3c", 0.3316, 0, 0], ["H", "1a", 0, 0, 0.2891], ["H", "3c", 0.6527, 0, 0.7329], ["Si", "2b", "1/3", "2/3", 0.3837], ["O", "1a", 0, 0, 0.1562], ["O", "2b", "1/3", "2/3", 0.1629], ["O", "3c", 0.5076, 0, 0.4675], ["O", "3c", 0.6656, 0, 0.8657]], "relaxed_in": "r²SCAN+rVV10", "starting_structure": "a measured one from the Crystallography Open Database"}, "values": {"filled_shells": {"H 1s": {"electrons_per_atom": 0.3, "centre_eV": -5.19, "lower_mark_eV": -6.2, "upper_mark_eV": -3.5}, "Si 3p": {"electrons_per_atom": 0.9, "centre_eV": -5.2, "lower_mark_eV": -7.7, "upper_mark_eV": -2.8}, "O 2p": {"electrons_per_atom": 5.3, "centre_eV": -2.79, "lower_mark_eV": -6.1, "upper_mark_eV": -0.6}}, "shares_within_0.3_eV_of_the_valence_band_top_percent": {"O 2p": 98, "the rest": 1}, "shares_within_0.3_eV_of_the_conduction_band_bottom_percent": {"H 1s": 24, "O 2p": 5, "Si 3p": 3, "the rest": 68}, "shares_of_the_highest_filled_state_percent": {"O 2p": 99, "the rest": 1}, "shares_of_the_lowest_empty_state_percent": {"H 1s": 24, "O 2p": 3, "Si 3p": 2, "the rest": 72}}, "ground_state": {"method": "r²SCAN+rVV10", "program": "our DFT code", "energy_above_hull_meV_per_atom": 0, "magnetic_order": "none"}, "notes_on_the_results": {"notes": ["The rest of the states lies in shells that aren't named, such as most elements' outer s, or in no orbital, as between the atoms. At the conduction-band bottom it is so large that the named shells are a poor description. Most metals' empty p shells aren't projected on, so their neighbours' counts and shares take in part of that weight."]}, "run_times": {"this_property": ["Our DFT code, r²SCAN+rVV10 single point with density of states (18 atoms, 144 k-points, 1,152-point k-mesh for the density of states): 22 s on 16 vCPUs (AMD EPYC)."]}}